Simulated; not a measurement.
{"what": "The passage of one Sb atom through monolayer GaSe with one Se vacancy in the upper face.", "series": ["Metals through monolayer GaSe with one Se vacancy in the upper face (the metal changes)", "Sb through openings in monolayer GaSe (the opening changes)", "Sb through sheets with one chalcogen vacancy in the upper face (the sheet changes)"], "method": "Plane-wave PAW DFT in our DFT code, with a smooth cutoff about 450 eV, Gaussian smearing of 0.01 eV, a dipole correction and a search for lower electronic states at each minimum and top. Structures, and every value that names no other method, are from r²SCAN+rVV10 on Γ alone, at its own lattice constant. The values of HSE06+rVV10, rev-vdW-DF2, RPBE are single points at those structures, and not their own minima or saddles. HSE06's rVV10 has our DFT code's own fitted damping. RPBE has no dispersion. Each value under energies includes the change that r²SCAN+rVV10 gave on a Γ-centred 3×3 k-mesh. The periodic cell is neutral, with one guest, and the sheet free-standing, with no substrate, metal film or field. Energies are static, with no zero-point or thermal terms, and with collinear spin and no spin–orbit coupling.", "search": "The learned potential PET-MAD-S 1.6 proposed the structures: it dropped the atom on up to ten spots of each face (or of one, where they're alike) and put it at 16 random places in the sheet, all within 2.8 Å of the defect's middle, and relaxed 13 ways through, of which 2 had their minima relaxed in DFT. The minima and tops given here were then relaxed in r²SCAN+rVV10, with every atom free and the cell fixed, the tops by a climbing elastic band. The atom was also dropped into the widest channel in r²SCAN+rVV10 itself. The path is the lowest over all those hops, which may be joined through copies by symmetry. Hops that looked far lower than the highest weren't climbed. No path was tried on which the atom stays behind in place of one of the sheet's, so a lower route may exist. The landings and the path were chosen on the coarser k-mesh. In choosing the deepest minimum, one more within 0.15 eV of the lowest was also compared on the finer one.", "lab_check": "The barriers are unchecked, as we found no measured one for a metal's passage through a known opening. Against related measurements, mostly on supported sheets or bulk crystals, r²SCAN+rVV10 missed two of our marks. Taking a top under the free atom's energy plus 0.3 eV as passable, it gave 4 of 5 reported outcomes (3 of them inferred with DFT's help), but not the only one that was blocked, Au at bilayer silica. For K on graphene it gave a binding 46% (0.46 eV) stronger, and a height just over 7% lower, than those on graphite, against marks of 25% and 7%. It met our marks on 6 bond lengths in graphene's holes (1.2% off on average; 4 are EXAFS fits of N-doped carbon powders) and on adatoms' sites and magnetism (5 of 6 right, but not Co's site).", "known_errors": "The search can miss a lower path or minimum. A second one, with other random starts and twice the effort, moved 5 of 58 random cases' barriers by over 0.1 eV: one down by 0.4 eV (53%), and four up by 8 to 14%. Another learned potential led DFT to a barrier over 0.1 eV lower in 2 of 27 (by 4 to 5%), and to such a deeper minimum in 1 of 28 (by 7% of its binding). Cells about twice as large moved 10 barriers by 0.05 eV on average (1.5% of their mean, but 45% of the smallest), and their binding energies by up to 7%, though the cases that depend most on the k-mesh weren't among them. In 4 cases VASP, on the same structures, differed by up to 0.02 eV in the barrier (at most 8%) and up to 0.13 eV in the binding energy (29% of that one).", "definitions": "A minimum counts if the guest has pulled none of the sheet's atoms from its place and lies within 3.6 Å of the defect's axis, or else only where no other was found. A landing is the lowest such one that an atom dropped from that side relaxed into, which can lie within the sheet, or at which the proposed paths stopped at over 2.9 Å from the middle on that side, if the way from there has the same top. A barrier is the path's top over that landing, so it leaves out the energy to get away again afterwards. The binding energy is the free atom's and the empty sheet's, less that of the deepest minimum that counts, which needn't lie on the path. A height is over the sheet's middle plane, as that lies about the atom. The solid metal is rhombohedral Sb. An atom is out of its place if it has lost over half of its bonds or, except at a landing, if the guest has taken its site. Such exchanges weren't searched for, and can lie much deeper.", "doubts": ["Some of these results are doubtful; see the notes after them."], "empty_sheet": {"cell": "Ga32Se31", "unstrained_lattice_constant_A": 3.751, "faces_are_alike": false, "widest_straight_channel_radius_to_the_nuclei_A": 2.03, "cell_moment_muB": {"r²SCAN+rVV10": 0.0, "HSE06+rVV10": 0.0, "rev-vdW-DF2": 0.0, "RPBE": 0.0}, "highest_filled_and_lowest_empty_level_from_the_upper_vacuum_eV": {"r²SCAN+rVV10": [-5.81, -3.96], "HSE06+rVV10": [-6.02, -3.8]}, "about": "This is the lowest form that was found from starts near the plain cut. One whose atoms have hopped to other sites could be lower.", "largest_move_as_the_opening_relaxed_A": 0.32}, "free_atom_moment_muB": {"r²SCAN+rVV10": 3.0, "HSE06+rVV10": 3.0, "rev-vdW-DF2": 3.0, "RPBE": 3.0}, "energies": {"barrier_from_above_eV": {"r²SCAN+rVV10": 3.95, "HSE06+rVV10": 3.93, "rev-vdW-DF2": 3.25, "RPBE": 2.97}, "barrier_from_below_eV": {"r²SCAN+rVV10": 0.71, "HSE06+rVV10": 0.63, "rev-vdW-DF2": 0.51, "RPBE": 0.82}, "binding_energy_eV": {"r²SCAN+rVV10": 3.44, "HSE06+rVV10": 3.55, "rev-vdW-DF2": 2.99, "RPBE": 2.06}, "top_over_the_free_atom_eV": {"r²SCAN+rVV10": 0.52, "HSE06+rVV10": 0.38, "rev-vdW-DF2": 0.26, "RPBE": 0.91}, "deepest_minimum_over_the_solid_metal_eV": {"r²SCAN+rVV10": -0.65}, "top_over_the_solid_metal_eV": {"r²SCAN+rVV10": 3.31}, "deepest_minimum_over_an_adatom_on_the_perfect_sheet_eV": {"r²SCAN+rVV10": -3.24, "HSE06+rVV10": -3.3, "rev-vdW-DF2": -2.74, "RPBE": -2.16}, "top_over_an_adatom_on_the_perfect_sheet_eV": {"r²SCAN+rVV10": 0.72, "HSE06+rVV10": 0.63, "rev-vdW-DF2": 0.51, "RPBE": 0.81}}, "agreement": {"barrier_from_above": "The 4 functionals span 0.98 eV (25% of r²SCAN+rVV10's value), and agree on the sign.", "binding_energy": "The 4 functionals span 1.49 eV (43% of r²SCAN+rVV10's value), and agree on the sign.", "top_over_the_free_atom": "The 4 functionals span 0.65 eV (125% of r²SCAN+rVV10's value), and agree on the sign."}, "rates": {"about": "log₁₀ of the passages a second of an atom at the upper landing, by Arrhenius's law with an assumed, and not calculated, attempt frequency of 10¹³ per second. It leaves out getting away on the far side, and the atom's leaving by easier ways.", "at_100_C": {"r²SCAN+rVV10": -40.3, "HSE06+rVV10": -40.1, "rev-vdW-DF2": -30.9, "RPBE": -27.1, "spread_in_decades": 13.2}, "at_400_C": {"r²SCAN+rVV10": -16.6, "HSE06+rVV10": -16.4, "rev-vdW-DF2": -11.3, "RPBE": -9.2, "spread_in_decades": 7.3}}, "landing_from_above": {"height_A": 2.3, "nearest_neighbours_A": {"Ga": [2.56, 2.56, 2.56]}, "guest_hirshfeld_moment_muB": 0.49, "guest_bader_charge_e": -0.24, "largest_move_of_a_sheet_atom_A": 0.47, "cell_moment_muB": {"r²SCAN+rVV10": 1.0, "HSE06+rVV10": 1.0, "rev-vdW-DF2": 1.0, "RPBE": 1.0}, "highest_filled_and_lowest_empty_level_from_the_upper_vacuum_eV": {"r²SCAN+rVV10": [-5.88, -5.25], "HSE06+rVV10": [-6.14, -5.16]}}, "landing_from_below": {"height_A": -5.47, "nearest_neighbours_A": {"Se": [3.77, 3.77, 3.77]}, "guest_hirshfeld_moment_muB": 2.71, "guest_bader_charge_e": 0.04, "largest_move_of_a_sheet_atom_A": 0.03, "cell_moment_muB": {"r²SCAN+rVV10": 3.0, "HSE06+rVV10": 3.0, "rev-vdW-DF2": 3.0, "RPBE": 3.0}, "highest_filled_and_lowest_empty_level_from_the_upper_vacuum_eV": {"r²SCAN+rVV10": [-5.4, -3.98], "HSE06+rVV10": [-5.64, -3.82]}}, "top_of_the_path": {"height_A": -2.33, "nearest_neighbours_A": {"Se": [2.51], "Ga": [2.55, 2.57, 2.57]}, "guest_hirshfeld_moment_muB": 0.13, "guest_bader_charge_e": 0.04, "sheet_bonds_opened": ["Ga–Ga from 2.46 to 3.26 Å", "Ga–Se from 2.46 to 4.52 Å", "Ga–Se from 2.46 to 4.53 Å"], "largest_move_of_a_sheet_atom_A": 2.25, "cell_moment_muB": {"r²SCAN+rVV10": 1.0, "HSE06+rVV10": 1.0, "rev-vdW-DF2": 1.0, "RPBE": 1.0}, "highest_filled_and_lowest_empty_level_from_the_upper_vacuum_eV": {"r²SCAN+rVV10": [-5.27, -4.81], "HSE06+rVV10": [-5.42, -4.75]}, "energy_of_bending_the_sheet_alone_eV": 4.81}, "path": {"about": "From above to below, in r²SCAN+rVV10, without the finer mesh. Energies count from the landing from above, and the images' include the smearing's entropy.", "steps": [{"minimum_eV": 0.0, "height_A": 2.3, "nearest_neighbours_A": {"Ga": [2.56, 2.56, 2.56]}}, {"hop": "climbed", "top_eV": 3.2, "images_height_A": [2.3, 1.86, 1.28, 1.2, 1.23, 0.53, 0.29, -0.02, -1.26], "images_eV": [0.0, 0.52, 1.01, 1.18, 0.89, 2.1, 2.78, 3.2, 3.14], "images_cell_moment_muB": [1.0, 1.0, 1.0, 1.0, 1.0, 1.0, 1.0, 1.0, 1.0], "its_dips_relaxed": [{"minimum_eV": 0.82, "height_A": 1.3, "nearest_neighbours_A": {"Ga": [2.59, 2.62, 2.62, 2.66]}}]}, {"minimum_eV": 3.14, "height_A": -1.26, "nearest_neighbours_A": {"Ga": [2.59, 2.6, 2.6, 2.74]}}, {"hop": "climbed", "top_eV": 3.5, "images_height_A": [-1.26, -1.37, -1.69, -1.98, -2.33, -2.54, -2.55, -2.49], "images_eV": [3.14, 3.18, 3.24, 3.39, 3.5, 3.14, 2.94, 2.9], "images_cell_moment_muB": [1.0, 1.0, 1.0, 1.0, 1.0, 1.0, 1.0, 1.0]}, {"minimum_eV": 2.9, "height_A": -2.49, "nearest_neighbours_A": {"Se": [2.42], "Ga": [2.57, 2.64, 2.65]}}, {"hop": "climbed", "top_eV": 3.27, "images_height_A": [-2.49, -2.53, -2.59, -2.89, -3.25, -3.46], "images_eV": [2.9, 2.91, 2.97, 3.27, 3.13, 3.02], "images_cell_moment_muB": [1.0, 1.0, 1.0, 1.0, 1.0, 1.0]}, {"minimum_eV": 3.02, "height_A": -3.46, "nearest_neighbours_A": {"Se": [2.47], "Ga": [2.75, 2.76]}}, {"hop": "climbed", "top_eV": 3.13, "images_height_A": [-3.46, -3.36, -3.47, -3.63, -3.74, -3.74], "images_eV": [3.02, 3.04, 3.13, 2.92, 2.84, 2.84], "images_cell_moment_muB": [1.0, 1.0, 1.0, 1.0, 1.0, 1.0]}, {"minimum_eV": 2.84, "height_A": -3.74, "nearest_neighbours_A": {"Se": [2.54], "Ga": [2.61]}}, {"hop": "climbed", "top_eV": 3.33, "images_height_A": [-3.74, -3.98, -4.48, -4.91, -5.57, -5.49, -4.78], "images_eV": [2.84, 3.13, 3.33, 2.96, 2.77, 2.74, 2.87], "images_cell_moment_muB": [1.0, 1.0, 1.0, 1.0, 3.0, 3.0, 1.0], "its_dips_relaxed": [{"minimum_eV": 2.74, "height_A": -5.47, "nearest_neighbours_A": {"Se": [3.76, 3.76, 3.79]}}]}, {"minimum_eV": 2.87, "height_A": -4.78, "nearest_neighbours_A": {"Se": [2.57]}}, {"hop": "climbed", "top_eV": 3.24, "images_height_A": [-4.78, -4.71, -4.43, -4.49, -4.73, -4.82, -4.9], "images_eV": [2.87, 2.95, 3.21, 3.24, 2.98, 2.94, 2.93], "images_cell_moment_muB": [1.0, 1.0, 1.0, 1.0, 3.0, 3.0, 3.0]}, {"minimum_eV": 2.92, "height_A": -4.9, "nearest_neighbours_A": {"Se": [2.57]}}, {"hop": "climbed", "top_eV": 3.12, "images_height_A": [-4.9, -4.91, -4.91, -5.01, -5.47], "images_eV": [2.92, 2.95, 2.93, 3.12, 2.74], "images_cell_moment_muB": [1.0, 1.0, 1.0, 3.0, 3.0]}, {"minimum_eV": 2.74, "height_A": -5.47, "nearest_neighbours_A": {"Se": [3.77, 3.77, 3.77]}}], "crosses_this_far_from_the_axis_A": 0.5, "higher_paths_tops_eV": [4.04]}, "structures": {"about": "Cartesian positions in Å, from r²SCAN+rVV10, of the guest and of 24 of the sheet's atoms about its way.", "cell": [[15.003, 0.0, 0.0], [-7.501, 12.993, 0.0], [0.0, 0.0, 19.0]], "empty": ["Ga -1.61 0.93 1.16", "Ga -1.81 1.04 -1.29", "Se 0.00 0.00 -2.59", "Se -1.82 3.13 2.33", "Se -1.87 3.25 -2.37", "Ga 0.00 -1.85 1.16", "Ga 0.00 -2.09 -1.29", "Se 1.80 -3.14 2.33", "Se 1.88 -3.25 -2.37", "Ga 1.61 0.93 1.16", "Ga 1.81 1.04 -1.29", "Se 3.62 0.01 2.33", "Se 3.75 -0.01 -2.37", "Ga 0.00 4.33 1.22", "Ga 0.00 4.34 -1.21", "Se 1.82 3.13 2.33", "Se 1.87 3.25 -2.37", "Ga 3.75 -2.16 1.22", "Ga 3.76 -2.17 -1.21", "Se -3.62 0.01 2.33", "Se -3.75 -0.01 -2.37", "Ga -3.75 -2.16 1.22", "Se -1.80 -3.14 2.33", "Se -1.88 -3.25 -2.37"], "landing_from_above": ["Sb 0.00 0.00 2.41", "Ga -1.99 1.15 1.29", "Ga -1.92 1.11 -1.16", "Se 0.00 0.00 -2.22", "Se -1.92 3.33 2.39", "Se -1.87 3.25 -2.37", "Ga 0.00 -2.30 1.29", "Ga 0.00 -2.21 -1.16", "Se 1.92 -3.33 2.39", "Se 1.88 -3.24 -2.37", "Ga 1.99 1.15 1.29", "Ga 1.92 1.11 -1.16", "Se 3.84 0.00 2.39", "Se 3.75 0.00 -2.37", "Ga 0.00 4.33 1.23", "Ga 0.00 4.33 -1.21", "Se 1.92 3.33 2.39", "Se 1.87 3.25 -2.37", "Ga 3.75 -2.17 1.23", "Ga 3.75 -2.16 -1.21", "Se -3.84 0.00 2.39", "Se -3.75 0.00 -2.37", "Ga -3.75 -2.17 1.23", "Se -1.92 -3.33 2.39", "Se -1.88 -3.25 -2.37"], "landing_from_below": ["Sb 2.06 -1.19 -5.52", "Ga -1.63 0.94 1.16", "Ga -1.81 1.05 -1.29", "Se 0.00 0.00 -2.60", "Se -1.82 3.13 2.34", "Se -1.88 3.25 -2.37", "Ga 0.01 -1.84 1.15", "Ga 0.00 -2.09 -1.30", "Se 1.80 -3.14 2.33", "Se 1.88 -3.26 -2.37", "Ga 1.60 0.91 1.15", "Ga 1.81 1.04 -1.30", "Se 3.62 0.01 2.33", "Se 3.76 0.00 -2.37", "Ga 0.00 4.32 1.22", "Ga 0.00 4.34 -1.21", "Se 1.81 3.12 2.32", "Se 1.87 3.25 -2.37", "Ga 3.75 -2.16 1.21", "Ga 3.77 -2.17 -1.22", "Se -3.62 0.01 2.34", "Se -3.76 0.00 -2.37", "Ga -3.74 -2.16 1.22", "Se -1.79 -3.13 2.32", "Se -1.88 -3.25 -2.37"], "top_of_the_path": ["Sb 0.24 -0.14 -2.46", "Ga -1.55 0.90 0.94", "Ga -1.97 1.13 -2.29", "Se -0.99 0.57 -4.53", "Se -1.82 3.10 2.27", "Se -1.93 3.50 -2.48", "Ga 0.07 -1.97 1.19", "Ga -0.03 -2.38 -1.23", "Se 1.86 -3.19 2.43", "Se 1.95 -3.35 -2.30", "Ga 1.74 0.92 1.19", "Ga 2.05 1.22 -1.23", "Se 3.69 -0.01 2.43", "Se 3.87 -0.01 -2.30", "Ga 0.01 4.30 1.24", "Ga 0.03 4.34 -1.19", "Se 1.82 3.12 2.40", "Se 1.93 3.34 -2.39", "Ga 3.78 -2.18 1.30", "Ga 3.78 -2.18 -1.13", "Se -3.60 0.03 2.27", "Se -4.00 -0.08 -2.48", "Ga -3.71 -2.16 1.24", "Se -1.79 -3.14 2.40", "Se -1.93 -3.34 -2.39"]}, "notes_on_the_results": {"doubts": ["The finer k-mesh moved r²SCAN+rVV10's binding energy from 2.95 to 3.44 eV, so it probably depends on the cell's size too.", "The finer k-mesh moved r²SCAN+rVV10's barrier from 3.50 to 3.95 eV, so it probably depends on the cell's size too."]}, "run_times": ["relaxation with r²SCAN+rVV10 in our DFT code (4 atoms): 10 s on 8 vCPUs (AMD EPYC).", "starting structures, relaxed by the learned potential PET-MAD-S 1.6 (63 atoms): 33 s on 4 vCPUs (AMD EPYC).", "r²SCAN+rVV10 relaxations in our DFT code, with searches for lower electronic states, 31 runs (63 to 64 atoms): 45 to 802 s each on 16 vCPUs (AMD EPYC, AMD EPYC 9755, Intel Xeon).", "a search for resting places and paths, by the learned potential PET-MAD-S 1.6 (64 atoms): 1,454 s on 8 vCPUs (AMD EPYC).", "r²SCAN+rVV10 climbing elastic band in our DFT code, with a search for lower electronic states at its top, 11 runs (64 atoms): 1,041 to 13,355 s each on 16 vCPUs (AMD EPYC, Intel Xeon).", "single points in our DFT code, with searches for lower electronic states, by r²SCAN+rVV10, rev-vdW-DF2, RPBE, 6 runs (1 to 64 atoms): 48 to 1,320 s each on 16 vCPUs (AMD EPYC, AMD EPYC 9755, Intel Xeon).", "HSE06+rVV10 single point in our DFT code, started from r²SCAN+rVV10's, with searches for lower electronic states, 3 runs (64 atoms): 29 to 50 s each on one H100.", "single points in our DFT code, with searches for lower electronic states, by r²SCAN+rVV10 (63 atoms): 1,007 s on 16 vCPUs (Intel Xeon).", "HSE06+rVV10 single point in our DFT code, started from r²SCAN+rVV10's, with searches for lower electronic states, 2 runs (1 to 63 atoms): 15 to 31 s each on one H200.", "r²SCAN+rVV10 relaxation of the solid metal in our DFT code (2 atoms): 16 s on 8 vCPUs (AMD EPYC)."]}